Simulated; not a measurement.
{"formula": "Na3O(NO2)", "space_group": "I4cm", "property": "refractive index and optical absorption", "method": {"name": "r²SCAN by independent particles, moved to HSE06's gap, without excitons, local fields, phonons or spin–orbit coupling", "program": "dft", "known_error": "In our tests on 54 crystals with direct gaps over 1.2 eV, it missed the refractive index measured below the gap by 3% on average, while Abbe numbers were about a quarter too high, and absorption near the edge was often only half the measured."}, "notes": ["Local fields, which are strong in a molecule or a molecular ion, would lower the index most along its bonds, and can halve the birefringence.", "The onsets share the error of HSE06's gap. In our tests on 150 semiconductors to which it gave 1 to 4 eV, HSE06 missed the measured gap by 0.3 eV on average, and was up to about 1 eV too narrow in ionic ones.", "Coordinates of k are in the reciprocal axes of the conventional cell.", "The remaining notes are on the crystal's structure and ground state.", "The gap in r²SCAN is typically 20 to 30% too narrow, by our tests."], "structure": {"cell": {"a": 6.323, "c": 9.068}, "sites": [["Na", "4a", 0, 0, 0], ["Na", "8c", 0.2035, 0.7035, 0.2424], ["N", "4b", 0.5, 0, 0.4534], ["O", "4a", 0, 0, 0.2523], ["O", "8c", 0.1188, 0.6188, 0.5288]], "relaxed_in": "r²SCAN", "starting_structure": "a guess, made by putting other elements into another crystal's structure, and relaxing or resizing it with learned potentials"}, "values": {"refractive_index_at_long_wavelengths": 1.81, "electronic_permittivity": 3.28, "refractive_index_at_589_nm": 2.23, "refractive_index_at_589_nm_by_polarisation": {"across c": 2.27, "along c": 2.15}, "birefringence_at_long_wavelengths": 0.066, "birefringence_at_589_nm": 0.122, "abbe_number": null, "onset_of_direct_absorption_at_1_per_μm_eV": 2.39, "onset_above_band_gap_eV": 0.01, "onset_of_direct_absorption_at_10_per_μm_eV": 2.44, "direct_absorption_at_589_nm_per_μm": 0, "efficiency_of_an_ideal_solar_cell_0.5_μm_thick_by_direct_absorption_percent": 12.5}, "ground_state": {"method": "r²SCAN", "program": "dft", "energy_above_hull_meV_per_atom": 30, "magnetic_order": "none"}, "notes_on_the_results": {"notes": ["Every transition is moved up by 1.12 eV, which makes the least direct gap 2.38 eV, as in HSE06. That is also its band gap.", "The transition across r²SCAN's least direct gap, at the zone-boundary point k = (0.5, 0.5, 0), is weak: its Kane energy 2|p|²/m is 0.02 eV, as a mean over polarisations (0.03 across c and 0.00 along c). No transition at that point up to 3.0 eV higher has a mean Kane energy of 1 eV. But absorption is strong just above that gap, so the transition across the least direct gap doesn't describe the edge.", "The polarisations' onsets lie close together: their spread, from where one reaches 1 per μm to where all do, is 0.03 eV.", "Up to 9 eV, the mean ε₂, smoothed by 0.1 eV, has peaks of 8.8 at 2.6 eV, 0.20 at 4.6 eV and 5.9 at 6.5 eV.", "The mean index rises by 1.2812 from 656 to 486 nm, for an Abbe number of 1.0, which doesn't count, since the crystal absorbs at or near those wavelengths.", "Sunlight (AM1.5G) offers 7.8 mA/cm² above the band gap of 2.38 eV, of which a film 500 nm thick on a mirror, with no reflection at its front, absorbs 6.5. With only the radiative loss of a perfect absorber with that gap, a film's efficiency would be 12.5%."]}, "run_times": {"this_property": ["HSE06 single point with band energies (14 atoms, 75 k-points, bands at 8 k-points): 21 s on 16 vCPUs (Intel Xeon).", "r²SCAN single point with independent-particle optics (14 atoms, 5×5×5 k-mesh, 91 bands, k·p interpolation between the k-points): 40 s on 4 vCPUs (Intel Xeon).", "r²SCAN single point with independent-particle optics (14 atoms, 5×5×5 k-mesh, 1 k-point for the optics, 19 empty bands): 22 s on 4 vCPUs (Intel Xeon).", "Together these used 9.7 vCPU-minutes."]}}